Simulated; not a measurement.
{"material": "amorphous SiO₂/largely crystalline HfO₂ with an oxide layer of 75% Sn and 25% Ag", "family": "dipole layers between amorphous silica and largely crystalline hafnia", "design": {"dopant": "Sn", "codopant": "Ag", "share": 25}, "added_cations_1e14_per_cm2": {"Ag": 1.81, "Sn": 5.44}, "method": "Learned potentials made this structure. NEP89 quenched the two films, and PET-MAD relaxed them, and then, with every mass set to 25 u, melted the middle of the stack at 5000 K, held it at 3200 K for 4.5 ps, cooled it to 1400 K in 9 ps and then to 100 K, and relaxed it. r²SCAN at 500 eV (PAW, Γ point, dipole correction) then relaxed it for up to 12 steps, towards 0.12 eV/Å. Atoms tagged 0 stayed where the potentials put them, and those tagged 2 moved as one body. The undoped stacks' and crystalline oxides' values were calculated beforehand in the DFT code, with the same PAW files. A threshold shift is the vacuum step of a blank, which is the same stack with a layer of HfO₂, less this stack's.", "check_against_measurements": "This method missed its check: for six elements, differences between mean shifts were 0.32 V off, where 0.25 was allowed and predicting no change gives 0.44. That supports a large change's direction, and not its size. The other quantities are unchecked. No measured shift was compared for Ag. No measured shift was compared for Sn.", "limits": "There is no silicon channel, gate metal or fixed charge, and the layer was put at the interface by hand. The potentials have no explicit long-range electrostatics. PET-MAD's energies favour large dipoles more than r²SCAN's do, so it probably exaggerates differences between layers. The slab's free faces can set its gap. The melt's height is fixed by an assumed volume for each oxide, which the added thickness mostly repeats.", "note": "This is one small glass. Its step scatters from glass to glass by 0.6 to 1.2 V, depending on the layer, so only the mean of many is a prediction. A state's shares are as the DFT code divides it among the atoms, and another division would give other shares.", "zero_of_the_shifts": "The blank only adds HfO₂ to HfO₂, which should shift nothing, yet its vacuum step lies 0.26 ± 0.05 V from that of the stack with no layer, for an unknown cause. So the zero of these shifts is unsure by about that much, and those from the blank were mostly more negative than the measured ones. This layer's mean shift is negative from the blank and positive from the stack with no layer, so the calculation doesn't show which way it moves a threshold.", "threshold_shift_of_all_cells_V": {"mean": -0.268, "standard_error": 0.071, "cells": 116, "mean_from_the_stack_with_no_layer": 0.018}, "r2SCAN": {"vacuum_step_hafnia_less_silica_eV": -1.511, "slab_gap_eV": 1.89, "highest_filled_state_shares": {"Si": 0.0, "O": 0.83, "Hf": 0.04, "Sn": 0.0, "Ag": 0.13}, "lowest_empty_state_shares": {"Si": 0.01, "O": 0.5, "Hf": 0.05, "Sn": 0.38, "Ag": 0.05}, "threshold_shift_V": 0.003, "largest_force_left_eV_per_angstrom": 0.548, "dopants": {"Ag": {"effective_coordination_number": 4.11, "oxygen_bond_angstrom": 2.502, "share_of_its_oxygens_on_Si": 0.0, "share_of_its_oxygens_on_Hf": 1.0}, "Sn": {"effective_coordination_number": 4.58, "oxygen_bond_angstrom": 1.992, "share_of_its_oxygens_on_Si": 0.5, "share_of_its_oxygens_on_Hf": 0.5}}, "Si_O_Si_bridges": 40, "oxygens_on_one_Si": 16, "O_O_bonds": 0}, "structure_from_the_learned_potentials": {"cell_angstrom": [10.5, 10.5, 29.0], "elements": "Si O O O O O O Si O Si O O Si O Si Si O O O O O O O Si O Si Si Si O Si O O Si O Si O O O Si Si O O O O O O Si Si O O O O O O Si Si O O O O O Si Si O O O O Si O Si O Si O Hf Hf O Hf Hf Hf O O Hf Hf O O Hf Hf O Hf O O O O O O O Hf O Hf Hf O O O Hf O O O O O O Hf O O Hf O O O Hf O O O Hf O O O Hf O Hf O O O O O O O Hf Hf O Hf Hf O O O O Sn Ag Sn O O O O O Sn Sn O O Sn Sn O O O O O O Ag", "tags": "000101010101000101100110101010011100000101101001111000110010110010111110122221212221221211212122211112212211221111111222222112211121212112212111111111111111111111111", "positions_angstrom": [[4.192, 7.309, 6.166], [10.113, 2.678, 6.842], [5.676, 0.878, 5.044], [2.177, 5.654, 10.802], [7.445, 2.252, 6.549], [3.813, 7.704, 12.496], [2.158, 2.069, 6.32], [5.42, 10.05, 10.687], [2.629, 6.923, 5.938], [0.995, 2.447, 12.322], [1.363, 6.406, 8.266], [10.412, 0.152, 15.341], [7.486, 5.762, 8.5], [6.693, 7.176, 8.387], [5.198, 10.013, 5.863], [7.946, 0.37, 9.546], [8.448, 8.192, 6.299], [7.759, 5.367, 10.027], [6.519, 7.875, 13.724], [10.499, 6.681, 5.898], [5.989, 3.708, 5.176], [3.852, 3.119, 10.102], [1.654, 8.12, 10.184], [3.377, 1.341, 7.116], [8.374, 0.529, 13.603], [1.363, 6.176, 6.638], [8.568, 1.308, 12.213], [5.959, 2.256, 5.926], [3.854, 10.438, 10.728], [1.162, 3.162, 7.002], [6.44, 9.789, 6.884], [8.367, 7.076, 12.088], [1.185, 6.627, 9.869], [1.68, 8.635, 14.937], [8.837, 1.728, 7.146], [5.156, 6.067, 5.806], [8.263, 9.516, 8.702], [6.666, 4.734, 7.546], [5.213, 7.354, 9.004], [7.299, 3.843, 12.804], [4.788, 8.552, 5.26], [0.416, 6.416, 15.838], [4.789, 5.957, 9.673], [4.737, 2.256, 7.026], [6.328, 0.486, 9.69], [1.644, 3.34, 8.557], [6.424, 5.077, 5.952], [8.107, 7.426, 13.657], [8.625, 0.275, 10.986], [3.49, 5.067, 12.838], [8.668, 4.587, 12.278], [8.926, 6.031, 7.817], [8.643, 1.626, 8.754], [3.774, 10.405, 6.532], [1.92, 5.368, 12.426], [8.814, 5.801, 11.21], [4.245, 7.67, 7.763], [7.83, 5.786, 5.451], [5.346, 8.521, 10.086], [1.404, 4.589, 6.315], [9.941, 2.097, 12.27], [9.071, 10.026, 14.666], [8.938, 6.659, 6.306], [8.978, 0.225, 6.534], [1.72, 1.911, 13.633], [2.813, 1.052, 8.613], [10.225, 6.149, 10.469], [2.498, 2.361, 9.587], [1.027, 4.063, 12.48], [1.5, 7.074, 14.86], [6.104, 10.098, 12.134], [8.029, 9.513, 7.092], [7.816, 3.932, 20.206], [9.502, 1.45, 23.53], [4.254, 9.283, 22.429], [0.755, 7.844, 23.953], [6.003, 1.448, 23.53], [0.899, 0.307, 17.262], [9.502, 6.699, 23.529], [6.008, 4.699, 12.268], [2.504, 8.166, 22.136], [7.752, 9.286, 22.432], [2.503, 6.696, 23.526], [4.327, 4.256, 20.291], [0.75, 5.403, 23.895], [0.753, 4.032, 22.427], [7.25, 0.386, 17.219], [7.748, 5.406, 23.902], [2.464, 4.871, 19.801], [5.288, 5.549, 15.556], [7.754, 2.598, 23.956], [2.857, 10.466, 18.398], [6.003, 2.918, 22.14], [5.868, 9.667, 18.142], [7.754, 7.847, 23.956], [4.252, 7.844, 23.954], [7.751, 4.036, 22.43], [0.764, 8.978, 17.936], [6.16, 4.956, 19.442], [2.408, 8.666, 19.341], [7.787, 9.208, 20.249], [2.503, 2.916, 22.135], [4.251, 2.595, 23.954], [3.986, 6.024, 17.148], [7.748, 0.156, 23.904], [9.491, 0.196, 21.945], [2.59, 6.707, 19.51], [7.21, 2.308, 17.013], [0.755, 2.594, 23.954], [2.498, 0.192, 21.944], [4.078, 9.814, 16.863], [2.509, 0.448, 16.017], [7.818, 9.848, 15.662], [5.62, 9.884, 14.074], [3.802, 10.309, 13.522], [9.225, 8.574, 13.982], [10.051, 4.996, 17.905], [0.753, 9.282, 22.428], [9.502, 8.17, 22.141], [5.998, 0.195, 21.944], [0.75, 0.153, 23.897], [4.253, 4.033, 22.427], [2.5, 5.442, 21.943], [9.132, 0.236, 18.133], [7.566, 5.253, 17.425], [6.003, 6.696, 23.529], [5.997, 5.445, 21.943], [6.101, 8.255, 19.658], [1.168, 9.879, 12.431], [4.288, 8.891, 20.304], [4.253, 0.153, 23.9], [0.794, 9.45, 20.353], [6.004, 8.169, 22.141], [4.659, 8.479, 15.255], [9.49, 5.446, 21.943], [4.659, 6.842, 14.056], [9.567, 8.842, 19.211], [9.502, 2.92, 22.141], [2.503, 1.446, 23.527], [9.348, 5.419, 19.801], [4.252, 5.402, 23.899], [3.422, 8.021, 17.504], [8.64, 7.977, 17.655], [0.628, 4.234, 20.32], [1.892, 0.004, 14.163], [9.018, 1.932, 19.685], [2.709, 9.083, 11.576], [10.277, 7.083, 19.755], [0.84, 2.096, 18.168], [1.262, 6.542, 13.296], [5.279, 6.658, 18.664], [5.207, 4.245, 17.754], [0.871, 3.766, 16.786], [6.559, 4.031, 16.232], [2.955, 6.377, 15.269], [7.344, 2.373, 12.089], [4.423, 4.698, 11.079], [9.081, 6.371, 16.636], [1.619, 2.011, 10.88], [5.487, 0.432, 15.846], [7.202, 3.625, 14.395], [7.471, 6.508, 19.894], [8.272, 6.284, 14.792], [2.556, 4.696, 17.751], [1.66, 1.401, 20.139]]}, "structure_after_r2SCAN": {"cell_angstrom": [10.5, 10.5, 29.0], "elements": "Si O O O O O O Si O Si O O Si O Si Si O O O O O O O Si O Si Si Si O Si O O Si O Si O O O Si Si O O O O O O Si Si O O O O O O Si Si O O O O O Si Si O O O O Si O Si O Si O Hf Hf O Hf Hf Hf O O Hf Hf O O Hf Hf O Hf O O O O O O O Hf O Hf Hf O O O Hf O O O O O O Hf O O Hf O O O Hf O O O Hf O O O Hf O Hf O O O O O O O Hf Hf O Hf Hf O O O O Sn Ag Sn O O O O O Sn Sn O O Sn Sn O O O O O O Ag", "tags": "000101010101000101100110101010011100000101101001111000110010110010111110122221212221221211212122211112212211221111111222222112211121212112212111111111111111111111111", "positions_angstrom": [[4.192, 7.309, 6.166], [10.113, 2.678, 6.842], [5.676, 0.878, 5.044], [2.118, 5.518, 10.738], [7.445, 2.252, 6.549], [3.669, 7.579, 12.42], [2.158, 2.069, 6.32], [5.332, 10.049, 10.662], [2.629, 6.923, 5.938], [0.793, 2.306, 12.201], [1.363, 6.406, 8.266], [10.043, 0.061, 15.287], [7.486, 5.762, 8.5], [6.693, 7.176, 8.387], [5.198, 10.013, 5.863], [7.869, 0.376, 9.513], [8.448, 8.192, 6.299], [7.736, 5.3, 10.013], [6.266, 7.819, 13.588], [10.499, 6.681, 5.898], [5.989, 3.708, 5.176], [3.815, 3.086, 10.16], [1.703, 8.038, 10.146], [3.377, 1.341, 7.116], [8.273, 1.008, 13.6], [1.363, 6.176, 6.638], [8.341, 1.544, 12.093], [5.959, 2.256, 5.926], [3.757, 10.395, 10.662], [1.162, 3.162, 7.002], [6.44, 9.789, 6.884], [8.204, 7.172, 11.877], [1.157, 6.584, 9.849], [0.945, 8.295, 14.924], [8.837, 1.728, 7.146], [5.156, 6.067, 5.806], [8.263, 9.516, 8.702], [6.666, 4.734, 7.546], [5.213, 7.354, 9.004], [7.171, 4.037, 12.835], [4.788, 8.552, 5.26], [0.201, 5.776, 15.618], [4.774, 5.944, 9.646], [4.737, 2.256, 7.026], [6.237, 0.461, 9.642], [1.644, 3.34, 8.557], [6.424, 5.077, 5.952], [7.889, 7.616, 13.398], [8.352, 0.336, 11.038], [3.381, 4.957, 12.812], [8.572, 4.739, 12.356], [8.926, 6.031, 7.817], [8.643, 1.626, 8.754], [3.774, 10.405, 6.532], [1.821, 5.203, 12.332], [8.754, 5.838, 11.17], [4.245, 7.67, 7.763], [7.83, 5.786, 5.451], [5.337, 8.5, 10.118], [1.404, 4.589, 6.315], [9.736, 2.263, 11.874], [8.672, 10.248, 14.479], [8.938, 6.659, 6.306], [8.978, 0.225, 6.534], [1.239, 1.592, 13.547], [2.813, 1.052, 8.613], [10.199, 6.132, 10.48], [2.472, 2.335, 9.582], [1.003, 3.882, 12.506], [1.237, 6.774, 14.704], [5.874, 10.164, 12.188], [8.029, 9.513, 7.092], [7.317, 3.924, 20.165], [9.023, 1.389, 23.488], [3.776, 9.222, 22.386], [0.277, 7.783, 23.911], [5.524, 1.387, 23.488], [0.501, 0.322, 17.13], [9.023, 6.638, 23.486], [5.87, 4.985, 12.395], [2.025, 8.106, 22.094], [7.273, 9.225, 22.39], [2.025, 6.635, 23.484], [3.803, 4.232, 20.258], [0.271, 5.343, 23.853], [0.274, 3.972, 22.385], [6.857, 0.308, 17.111], [7.269, 5.345, 23.86], [2.002, 4.999, 19.839], [5.037, 5.444, 15.488], [7.275, 2.537, 23.914], [2.374, 10.596, 18.295], [5.525, 2.858, 22.098], [5.474, 9.604, 18.058], [7.276, 7.787, 23.914], [3.774, 7.784, 23.912], [7.273, 3.975, 22.388], [0.351, 9.004, 17.873], [5.634, 4.929, 19.551], [1.964, 8.758, 19.311], [7.352, 9.198, 20.17], [2.025, 2.855, 22.093], [3.772, 2.534, 23.912], [3.786, 6.092, 17.02], [7.27, 0.096, 23.862], [9.012, 0.136, 21.903], [1.913, 6.831, 19.594], [6.746, 2.216, 16.935], [0.277, 2.534, 23.912], [2.02, 0.131, 21.902], [3.683, 9.714, 16.79], [2.074, 0.083, 15.868], [7.377, 9.973, 15.402], [5.222, 9.725, 14.028], [3.354, 10.015, 13.435], [8.777, 8.952, 13.567], [9.671, 5.17, 17.862], [0.275, 9.222, 22.386], [9.023, 8.11, 22.098], [5.52, 0.135, 21.902], [0.271, 0.093, 23.855], [3.774, 3.973, 22.385], [2.021, 5.381, 21.901], [8.769, 0.309, 18.015], [7.272, 5.31, 17.192], [5.525, 6.635, 23.487], [5.518, 5.384, 21.9], [5.646, 8.274, 19.647], [0.884, 9.557, 12.278], [3.832, 8.932, 20.244], [3.775, 0.092, 23.858], [0.302, 9.474, 20.292], [5.525, 8.108, 22.099], [4.402, 8.26, 15.261], [9.012, 5.385, 21.901], [4.538, 6.616, 13.861], [9.143, 8.868, 19.126], [9.024, 2.86, 22.098], [2.025, 1.386, 23.485], [8.811, 5.417, 19.793], [3.774, 5.342, 23.857], [2.987, 7.989, 17.501], [8.268, 8.096, 17.447], [0.207, 4.161, 20.207], [1.378, -0.336, 14.057], [8.79, 1.565, 19.954], [2.63, 9.067, 11.551], [9.68, 7.098, 19.71], [0.51, 2.386, 17.304], [1.068, 6.363, 13.14], [4.787, 6.64, 18.727], [4.902, 4.28, 17.746], [0.582, 4.262, 16.882], [6.245, 3.973, 16.204], [2.71, 6.244, 15.152], [7.123, 2.633, 11.99], [4.366, 4.715, 11.038], [8.686, 6.473, 16.486], [1.575, 1.893, 10.841], [5.033, 0.335, 15.739], [7.111, 3.769, 14.421], [6.996, 6.486, 19.844], [8.318, 6.575, 14.566], [2.248, 4.882, 17.696], [1.353, 1.48, 19.975]]}, "run_times": ["melt and quench of 2 cells with the learned potential PET-MAD, 64 runs (165 atoms): 2,189 to 5,012 s each on 4 vCPUs (AMD EPYC, Intel Xeon).", "r²SCAN relaxation, 127 runs (165 atoms): 136 to 1,533 s each on 16 vCPUs (AMD EPYC, Intel Xeon).", "HSE06 single point, 4 runs (165 atoms): 758 to 1,166 s each on 16 vCPUs (Intel Xeon)."]}